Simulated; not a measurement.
{"formula": "Ba3(VO)2(PO4)4", "space_group": "P-1", "property": "point defect", "of": {"defect": "Cl on O's site", "site": ["O", "2i", 0.4717, 0.0162, 0.1895]}, "method": {"name": "r²SCAN supercell at one k-point, searched from several starting structures in PBEsol, corrected for its size, and set against HSE06's band edges", "program": "VASP 6.6.1, with our DFT code for the band edges and the permittivity, and pydefect 0.10.1 for the correction"}, "notes": ["Only the nearest neighbours are listed, so longer bonds may be left out.", "The remaining notes are on the crystal's structure and ground state.", "The gap in r²SCAN is typically 20 to 30% too narrow, by our tests."], "caution": "Some of these results are doubtful; see the notes after them.", "values": {"stable_charges": null, "transition_levels": null, "formation_energy_with_fermi_level_at_valence_band_top_eV": null, "formation_energy_with_fermi_level_in_mid_gap_eV": null}, "structure": {"cell": {"a": 4.747, "b": 8.826, "c": 9.494, "alpha": 89.07, "beta": 77.82, "gamma": 79.05}, "sites": [["Ba", "1a", 0, 0, 0], ["Ba", "2i", 0.421, 0.7863, 0.412], ["V", "2i", 0.2522, 0.5998, 0.7682], ["P", "2i", 0.1906, 0.6288, 0.1348], ["P", "2i", 0.2879, 0.1492, 0.2873], ["O", "2i", -0.0031, 0.7548, 0.2378], ["O", "2i", 0.0055, 0.2041, 0.2263], ["O", "2i", 0.0543, 0.4826, 0.1317], ["O", "2i", 0.2042, 0.1006, 0.4431], ["O", "2i", 0.2399, 0.5433, 0.6098], ["O", "2i", 0.2689, 0.6865, 0.9831], ["O", "2i", 0.4417, 0.2886, 0.2932], ["O", "2i", 0.4748, 0.575, 0.1959], ["O", "2i", 0.4717, 0.0162, 0.1895]], "relaxed_in": "r²SCAN", "starting_structure": "a guess, made by putting other elements into another crystal's structure, and relaxing or resizing it with learned potentials"}, "ground_state": {"method": "r²SCAN", "program": "our DFT code", "energy_above_hull_meV_per_atom": 0, "magnetic_order": "none"}, "notes_on_the_results": {"notes": ["Charges from +1 to −1 were calculated, in a supercell of 81 atoms whose images lie 10.8 Å apart. There, at one mean-value k-point, away from Γ, VASP relaxed eleven defect structures with PBEsol, and then, with r²SCAN, the best at each charge that the defect held. A relaxation stops, often at its first step in the second functional, once it is predicted to gain under 4 meV more in the first or 8 meV in the second, and that gain is counted. One that runs out of steps may have up to 50 meV left. The size correction (after Kumagai and Oba) uses a static permittivity of 8.5 to 15.4 by axis. Of three sites it is on the one that is lowest at a charge of +1, by 0.05 and 0.94 eV in PBEsol. Its other charges were started only there, and on another site its levels may differ. Of the nine sites that O has, only three were calculated.", "The band edges are HSE06's, by our DFT code, 3.2 eV apart. Aligned by the mean electrostatic potential, HSE06's valence-band top lies 0.78 eV below r²SCAN's, and its conduction-band bottom 0.48 eV above r²SCAN's, whose gap is 1.95 eV with the supercell's settings. Unless it is said below, a deep level stays put while those edges move, so its depth changes by that edge's shift.", "The defect's levels aren't settled, since at a charge of −1 a run didn't finish or didn't settle.", "The study goes on without counting those runs of the defect, so none of the numbers below is settled. That leaves no calculated state at a charge of −1, though one there may be stable. It may lie far lower, so any formation energy below may be far too high, and any charge beyond those that were calculated is a guess. As the Fermi level rises through the gap, the defect's charge goes from +1 to 0. (+1/0) lies 2.14 eV above the valence-band top and 1.07 eV below the conduction-band bottom: its electron traps itself on a single V (one with 6 O neighbours). That comes from the closed shell's own orbital, counted from the band edge, which avoids the self-interaction that spreads such a carrier. This level moves with that edge, so HSE06's shift is no part of its depth.", "At a charge of +1, it has 1 P at 2.08 Å, where O had 1 P at 1.52 Å, and lies 0.4 Å off the site. At a charge of 0 the defect has the trapped electron. 82% of its orbital is on one V. The V's 6 bonds to O, of 1.63 to 2.16 Å, lengthen by between 0.01 and 0.08 Å.", "Formation energy, not settled: 1.51 eV with the Fermi level in mid-gap (−0.10 eV at the valence-band top and 2.05 eV at the conduction-band bottom), with chemical potentials, counted from the elements at 0 K, of −1.20 eV for Cl and −0.99 eV for O, in equilibrium with Cl₂ gas at 1000 K and 1 bar, solid Ba₂P₂O₇ from the Materials Project, solid BaVO₂(PO₄) from the Materials Project and solid BaV(PO₄)₂ from OQMD. By these energies the crystal can't form from O₂ at 1000 K and 1 bar (−1.10 eV for O), so the growth that needs the least of that gas is taken, whether or not it is the best. Where the energy is below zero, the defect would form until it had moved the Fermi level.", "At a charge of 0 the defect can capture a hole from the valence-band top, which frees 2.14 eV. Its luminescence isn't settled, since its levels aren't, so these numbers are only for information. The atoms then move, by 2.0 amu^½ Å in mass-weighted distance, and give 0.80 eV to phonons, so the emission peaks at 1.35 eV. Of that relaxation, 0.36 eV is the correction for the cell's size, mostly for the ions' polarisation beyond it. The motion and its forces are only those within the cell. By the forces that set off that motion, the phonons' mean energy is 96 meV, and so the Huang–Rhys factor is 8.2. That makes the band 0.65 eV wide at half its height in the cold, and 0.67 eV at 300 K. The two states' parabolas cross 0.57 eV up, which is the classical barrier to capture without light. Any error in HSE06's gap passes into these energies.", "At a charge of −1 at least one starting structure didn't settle, or rearranged the whole cell, and is left out. At a charge of −1 the extra electrons spread widely from each of the search's usual starting structures that settled in PBEsol, whose conduction band lies too low. So three distorted starting structures were relaxed again at a k-point where that band lies 0.09 eV higher. None gave a settled structure with those electrons localised in the gap. A DX centre isn't ruled out."], "on_the_method": {"known_error": "Twenty donors' levels were 0.15 eV from measured ones on average, but the seven deeper than 0.1 eV were 0.4 off and the worst 1.4; formation energies were 0.5 eV off for Schottky and Frenkel pairs, nearly all in halides, and a like calculation of neutral oxygen vacancies was 0.8 eV off."}}, "run_times": {"this_property": ["Our DFT code, r²SCAN single point (27 atoms, 36 k-points): 8 s on 16 vCPUs (Intel Xeon).", "Our DFT code, HSE06 single point with band energies (27 atoms, 36 k-points, bands at 3 k-points): 7.8 min on 32 vCPUs (Intel Xeon).", "Our DFT code, r²SCAN single point with band energies (27 atoms, 63 k-points, bands at 4 k-points): 11 s on 16 vCPUs (Intel Xeon).", "Our DFT code, r²SCAN DFPT Γ-point phonons, permittivity and Born charges with their ground state (27 atoms, 48 k-points, further k-points of its own for the field's response): 2.3 min on 16 vCPUs (Intel Xeon).", "pydefect, finite-size charge corrections, 15 runs: 2 to 3 s each on 4 vCPUs (AMD EPYC), summing to 33 s.", "Its runs, timed or not, include those on the perfect crystal, and any on an element, but not those behind its hull of competing phases."]}}